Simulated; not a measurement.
{"formula": "NpBPO", "space_group": "Pmc2_1", "property": "Mössbauer parameters", "of": {"nucleus": "237Np"}, "method": {"name": "r²SCAN", "program": "dft", "known_error": "In our tests its isomer shifts missed 6 measured ones by 6 mm/s on average, of a range of 92."}, "notes": ["The parameters are for atoms at rest. They are calculated with harder PAW data than usual. Velocities are for the γ ray of 59.54 keV. The coupling is eQVzz, for the ground level's tabulated quadrupole moment Q of +3886 mb (Stone, IAEA, INDC(NDS)-0833, 2021).", "The isomer shift is against NpAl₂, from the density at the nucleus by a straight line that is fitted to the measured shifts of 6 sites. So few sites, of which only one is in a metal, make the known error itself unsure. The one of Np(VI) was missed by 16 mm/s when it was left out of the fit. We haven't compared this nucleus's calculated couplings with measured ones.", "Spin–orbit coupling is left out, which can move the gradients at and beside Np. In our tests it moved some heavy elements' by next to nothing, and Bi's in Bi₂Se₃ by over half.", "The gradients are those of the magnetic state, whose order, uneven filling of the orbitals or slight distortion can give a site a gradient or an asymmetry that the structure's symmetry forbids.", "The remaining notes are on the crystal's structure and ground state.", "A partly filled 5f shell has several states in r²SCAN, and a calculation can end in one that is up to 0.1 eV per atom above the lowest, with another gap and another ranking of the magnetic orders. In our tests, r²SCAN's volumes for metals with moments on uranium, plutonium or americium ran from 6% too small to 15% too large. An order of the 5f electrons can distort a crystal far more here than it really does: in our tests it strained a cubic one by 3.5%.", "The ground state's moments on neptunium are the spins alone, without the orbital moments that spin–orbit coupling brings. The real moments on neptunium, and their order, may be quite different, and in many such metals they vanish.", "DFT can miss strong correlation in the 5f bands of neptunium, so the real states at the Fermi level may be quite different.", "r²SCAN can give a metal moments that are too large, or that the real one lacks, and can choose the wrong order."], "caution": "The crystal's structure or ground state is in some doubt; see the notes after the results.", "values": {"sites": {"Np": {"isomer_shift_mm_per_s": 17, "quadrupole_coupling_mm_per_s": null}}}, "structure": {"cell": {"a": 3.284, "b": 7.024, "c": 5.806}, "sites": [["Np", "2a", 0, 0.2371, 0], ["B", "2b", 0.5, 0.3337, 0.4478], ["P", "2a", 0, 0.1847, 0.4896], ["O", "2b", 0.5, 0.4718, 0.9384]], "relaxed_in": "r²SCAN", "starting_structure": "a calculated one from the Open Quantum Materials Database"}, "ground_state": {"method": "r²SCAN", "program": "dft", "energy_above_hull_meV_per_atom": 522, "magnetic_order": "antiferromagnetic"}, "notes_on_the_results": {"notes": ["At Np the calculation gives a quadrupole coupling eQVzz of −81.18 mm/s, from Vzz = −41.5 at 48° to its shortest bond (to O) and η = 0.79, with Vzz in 10²¹ V/m².", "No quadrupole coupling is given as a value, since the f shell may be partly filled, and this calculation can't be relied on for which of its orbitals are filled.", "No hyperfine field is given, since at Np it usually comes mostly from the 5f electrons' orbital moment, which needs spin–orbit coupling.", "The remaining notes are on the crystal's structure and ground state.", "In its magnetic order, a distortion shifts atoms by up to 0.03 Å, which is averaged out in the structure that is given.", "The ground state's bands, in r²SCAN, touch or overlap only slightly, and that functional can close a real gap."]}, "run_times": {"this_property": ["r²SCAN single point with electric field gradients, 2 runs (32 atoms, spin-polarised, 800 eV cutoff): 23 min (120 k-points) and 39 min (192 k-points) on 16 vCPUs (Intel Xeon)."]}}